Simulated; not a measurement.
{"material": "amorphous Co₆₅Cr₂₃Hf₁₂", "nominal_atomic_percent": {"Co": 65.0, "Cr": 23.0, "Hf": 12.0}, "how_its_cells_were_made": "The learned potential PET-OMat-S 1.0 cooled 4 melts of about 100 atoms (starting temperature 1700 to 1900 K) at 14 to 44 K/ps, with its pressure corrected to DFT's, to 45% of their starting temperature, and then to 300 K in a few ps. VASP, in r²SCAN at one k-point, with collinear spin from a ferromagnetic start, then relaxed each glass's atoms and volume at 0 K. So fast a quench leaves more disorder than a real glass has, and the composition may really crystallise or unmix.", "cell": "Number 2 of 2. One cell's values scatter about the glass's.", "atoms_in_the_cell": {"Co": 66, "Cr": 23, "Hf": 12}, "structure": {"method": "A learned potential's quench, relaxed in r²SCAN by VASP.", "cubic_cell_side_angstrom": 10.839, "positions_angstrom": {"Co": [[9.64, 8.3, 10.71], [2.77, 1.06, 4.11], [4.84, 6.58, 1.18], [5.19, 7.48, 9.73], [10.73, 3.53, 4.93], [9.77, 1.37, 5.74], [0.5, 1.11, 10.32], [3.3, 10.35, 2.21], [1.23, 4.31, 6.72], [3.76, 0.86, 6.27], [10.48, 1.36, 8.13], [0.35, 6.33, 7.41], [9.74, 10.19, 4.35], [10.44, 10.26, 6.84], [1.34, 0.85, 1.79], [6.34, 3.26, 10.76], [2.09, 7.98, 5.36], [1.29, 7.4, 3.09], [1.3, 8.65, 7.37], [0.4, 1.08, 3.92], [9.14, 5.31, 5.2], [3.54, 1.83, 1.87], [6.07, 8.37, 7.47], [6.93, 5.82, 10.26], [8.72, 2.28, 9.62], [4.96, 4.7, 5.59], [1.9, 0.18, 7.88], [4.25, 2.35, 10.37], [0.46, 9.92, 9.33], [7.21, 10.8, 2.56], [0.89, 7.6, 9.46], [10.23, 2.21, 1.17], [10.74, 5.58, 3.18], [6.8, 4.83, 4.17], [2.03, 3.06, 0.35], [4.15, 0.66, 8.72], [7.21, 4.39, 6.54], [9.87, 8.26, 8.2], [4.58, 5.39, 3.24], [9.99, 8.04, 2.43], [6.71, 5.21, 1.75], [5.46, 9.3, 2.65], [3.15, 3.01, 5.79], [3.96, 3.24, 3.71], [9.03, 6.11, 1.24], [5.81, 9.4, 5.22], [1.13, 9.68, 3.43], [7.87, 1.49, 0.8], [7.58, 7.94, 9.28], [8.96, 4.11, 2.77], [6.55, 1.27, 9.4], [3.4, 4.83, 7.32], [7.29, 10.16, 0.21], [3.46, 7.68, 2.8], [5.91, 0.09, 7.13], [8.51, 3.95, 0.43], [1.2, 1.8, 6.15], [4.34, 8.99, 0.6], [1.62, 10.34, 5.64], [5.06, 0.61, 3.61], [5.93, 7.2, 3.46], [2.75, 0.49, 10.67], [2.88, 7.15, 10.71], [7.43, 4.1, 8.8], [4.45, 3.92, 1.43], [10.72, 3.38, 9.76]], "Cr": [[5.66, 9.77, 9.36], [3.85, 9.37, 7.07], [1.53, 5.19, 9.57], [8.1, 9.33, 6.56], [9.62, 5.83, 9.67], [3.62, 9.53, 4.4], [5.73, 5.94, 7.81], [2.46, 5.42, 1.65], [3.08, 9.18, 9.29], [7.86, 8.75, 3.86], [7.43, 0.44, 4.98], [4.42, 7.18, 5.59], [0.49, 6.66, 0.81], [7.02, 6.94, 5.65], [5.29, 0.54, 0.74], [7.82, 1.73, 7.23], [3.02, 6.94, 8.03], [8.33, 6.53, 3.39], [8.22, 3.01, 4.94], [0.01, 4.53, 0.88], [9.01, 1.65, 3.27], [5.76, 2.3, 5.31], [8.43, 6.5, 7.42]], "Hf": [[5.25, 2.93, 7.84], [7.21, 7.93, 1.15], [2.17, 2.62, 8.58], [8.72, 10.47, 9.09], [1.38, 3.21, 2.91], [1.49, 9.16, 0.81], [10.26, 7.78, 5.29], [9.65, 10.39, 1.57], [6.45, 2.67, 2.59], [2.28, 5.54, 4.72], [9.73, 3.81, 7.44], [4.26, 4.98, 9.97]]}}, "density": {"method": "The volume that VASP's r²SCAN gave after the learned potential's quench.", "known_error": "Against 31 measured amorphous metals it was 3% high on average, and its root-mean-square error in a change was 9%.", "g_per_cm3": 9.42}}